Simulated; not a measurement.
{"formula": "CoAs2", "space_group": "Pnnm", "property": "surface energy and work function", "of": {"face": "(0 0 1)", "termination": "half a plane of CoAs2, with CoAs2 at 1.55 Å beneath it as cut"}, "method": {"name": "r²SCAN on a slab", "program": "dft", "known_error": "In our r²SCAN tests, work functions were 0.2 eV too low on average and up to 0.7 (37 faces of 16 crystals), and five elements' mean surface energies within 21% of measurement; compounds' are untested."}, "notes": ["The slab has no spin, so any moment that Co would take up at the face is left out.", "The surface stress is rough: in our test on one face of a metal, it went from 0.8 to 1.9 N/m with the mesh and the thickness.", "The cut leaves half of one plane on each side, and a face that ends in a whole plane can have very different values.", "The cut breaks 13.5 Co–As (2.35 Å) bonds per nm², for the two new faces together.", "The slab is bare and stoichiometric. A learned potential (PET-OMat) chose its cut and starting positions, from which r²SCAN relaxed it, with its middle held. A reconstruction may have been missed, and no other thickness was tried.", "The remaining notes are on the crystal's structure and ground state.", "A measured crystal that otherwise matches it is reported with a distortion to a lower symmetry, which the calculated one lacks.", "A real form can lie above another if it is made at high pressure or temperature. DFT can also misrank two forms, as r²SCAN puts rutile above anatase, and hcp Co above bcc.", "r²SCAN puts the magnetic metals Cr, Fe and Co too low in energy beside many of their compounds, so one that has been made can seem unstable, most of all where that element is among its competing phases."], "caution": "Some of these results are doubtful; see the notes after them.", "values": {"surface_energy_J_per_m2": 1.35, "work_function_eV": 4.71, "tensile_surface_stress_averaged_over_directions_N_per_m": -0.2, "outer_atoms_move_out_from_slab_middle_A": {"Co": -0.11, "As": -0.11}}, "structure": {"cell": {"a": 5.068, "b": 5.857, "c": 3.103}, "sites": [["Co", "2a", 0, 0, 0], ["As", "4g", 0.1874, 0.3655, 0]], "relaxed_in": "r²SCAN", "starting_structure": "a calculated one from the Materials Project", "slab": {"atoms": 60, "thickness_A": 15.5, "surface_cell": {"a": 5.86, "b": 10.14, "gamma": 90.0}}}, "ground_state": {"method": "r²SCAN", "program": "dft", "energy_above_hull_meV_per_atom": 20, "magnetic_order": "none"}, "notes_on_the_results": {"notes": ["Relaxed in a learned potential, the crystal itself gains a little by distorting, which may have lowered this surface energy by up to 0.06 J/m².", "Another cut of this face gives 1.48 J/m².", "The remaining notes are on the crystal's structure and ground state.", "The crystal lies 20 meV per atom above another structure of this formula, a measured one (COD 9009908) in space group P2_1/c."]}, "run_times": {"this_property": ["The learned potential PET-OMat, first guess at the structure, which DFT may not use (6 atoms): 7 s on 4 vCPUs (AMD EPYC).", "The learned potential PET-OMat, screening and relaxations of candidate slabs, 4 runs (at most 112 atoms): from 35 s (1 face) to 3.2 min (13 faces) on 16 vCPUs, summing to 5.2 min.", "r²SCAN relaxation in a fixed cell, 4 runs (cell with vacuum): from 90 s (18 atoms, 84 k-points, 4 steps) to 5.9 min (60 atoms, 28 k-points, 9 steps) on 16 vCPUs (Intel Xeon), summing to 11 min.", "r²SCAN single point, 8 runs: from 10 s (6 atoms, 2,310 k-points) to 92 s (60 atoms, 60 k-points, cell with vacuum) on 16 vCPUs (Intel Xeon), summing to 5.2 min.", "Together these used 5.8 vCPU-hours.", "These runs were for 4 cuts of its faces together."]}}